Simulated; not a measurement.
{"formula": "RhZn5", "space_group": "Immm", "property": "surface energy and work function", "of": {"face": "(0 1 1)", "terminations": ["half a plane of Zn, with Zn at 0.37 Å and Zn at 0.73 Å beneath it as cut", "half a plane of Zn, with Zn at 1.41 Å and Rh at 1.77 Å beneath it as cut"]}, "method": {"name": "r²SCAN on a slab", "program": "dft", "known_error": "In our r²SCAN tests, work functions were 0.2 eV too low on average and up to 0.7 (37 faces of 16 crystals), and five elements' mean surface energies within 21% of measurement; compounds' are untested."}, "notes": ["The surface stress is rough: in our test on one face of a metal, it went from 0.8 to 1.9 N/m with the mesh and the thickness.", "The cut leaves half of one plane on each side, and a face that ends in a whole plane can have very different values.", "The cut breaks 42.0 Zn–Zn (2.44 to 2.80 Å) and 18.4 Rh–Zn (2.62 to 2.80 Å) bonds per nm², for the two new faces together.", "The slab's two sides differ, so its energy and stress are their means, and any pair of numbers is in the order of the terminations.", "The slab is bare and stoichiometric. A learned potential (PET-OMat) chose its cut and starting positions, from which r²SCAN relaxed it, with its middle held. A reconstruction may have been missed, and no other thickness was tried."], "caution": "Some of these results are doubtful; see the notes after them.", "values": {"mean_surface_energy_J_per_m2": 1.16, "work_function_eV": [4.47, 4.19], "mean_tensile_surface_stress_averaged_over_directions_N_per_m": 1.9, "outer_atoms_move_out_from_slab_middle_A": [{"Zn": -0.21}, {"Zn": -0.44}]}, "structure": {"cell": {"a": 4.205, "b": 5.232, "c": 7.395}, "sites": [["Rh", "2a", 0, 0, 0], ["Zn", "2d", 0.5, 0, 0.5], ["Zn", "8l", 0, 0.2507, 0.3351]], "relaxed_in": "r²SCAN", "starting_structure": "a calculated one from the Alexandria database", "slab": {"atoms": 48, "thickness_A": 17.1, "surface_cell": {"a": 4.99, "b": 7.77, "gamma": 79.2}}}, "ground_state": {"method": "r²SCAN", "program": "dft", "energy_above_hull_meV_per_atom": 30, "magnetic_order": "none"}, "notes_on_the_results": {"notes": ["Relaxing forms new Zn–Zn bonds of 2.59 Å in place of severed ones.", "It moves Zn atoms by up to 2.4 Å, so the values are of a face that has rearranged, and may no longer end as it was cut.", "Another cut of this face gives 1.28 J/m², as the mean of its two sides.", "Another cut of this face gives 1.14 J/m²."]}, "run_times": {"this_property": ["The learned potential PET-OMat, first guess at the structure, which DFT may not use (6 atoms): 13 s on 4 vCPUs (AMD EPYC).", "The learned potential PET-OMat, screening and relaxations of candidate slabs, 3 runs (at most 112 atoms): from 64 s (1 face) to 5.9 min (12 faces) on 16 vCPUs, summing to 8.8 min.", "r²SCAN relaxation in a fixed cell, 5 runs (cell with vacuum): from 29 s (24 atoms, 81 k-points, 6 steps) to 2.4 min (48 atoms, 36 k-points, 4 steps) on 16 vCPUs, summing to 6.4 min.", "r²SCAN single point, 10 runs: from 16 s (24 atoms, 143 k-points, cell with vacuum) to 2.7 min (48 atoms, 77 k-points, cell with vacuum) on 16 vCPUs, summing to 11 min.", "Together these used 7.0 vCPU-hours.", "These runs were for 5 cuts of its faces together."]}}